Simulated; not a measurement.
{"fragment": "Ta((CH3)3CN)(N(CH3)2)3", "formula": "TaC10H27N4", "covered_by": "H*, 28 in the cell, or 15.1 a nm²", "face": "Al₃Ta(110)", "about": "Part of a network of reactions for the thermal atomic layer deposition of Al3Ta on itself. The slab was cut from the crystal at rev-vdW-DF2's lattice (a = 3.846, c = 8.550 Å), and is 8.1 Å thick, with its lowest 57% of atoms held and Al outermost. In rev-vdW-DF2 it had the lowest surface energy of 23 endings of 9 low-index faces that aren't polar, each in its smallest cell, at chemical potentials midway between those of the film's equilibria with its two neighbouring solids. In rev-vdW-DF2's tests of this slab with Cl, CO and an adatom, a finer k-mesh than the energies' moved an energy of adsorption by up to 0.01 eV (0.7%), a wider cell (where the site was the same) by 0.01 eV (0.6%), and more held layers by 0.04 eV (2.3%), where the percentages are of those energies' mean size.", "method": "Plane-wave PAW DFT in our DFT code. rev-vdW-DF2 made the structures and vibrations, from starts that learned potentials proposed, and r²SCAN+rVV10, optB88-vdW and RPBE are single points on those structures. optB88-vdW is close kin to rev-vdW-DF2, so their agreement shows little. RPBE has no dispersion, so it binds large fragments too weakly, to the slab and to each other. A star marks what is adsorbed. Energies are electronic, with no zero-point energy unless they say so. PET-MAD ran with D3 dispersion. The slab is Al88Ta24, with its lowest 64 atoms held, in a cell of 1.86 nm² by 30 Å, with a dipole correction. Its k-mesh is 2×2 shifted for structures and 3×3 shifted for energies, which are extrapolated from a Gaussian smearing of 0.2 eV. Each energy had a search for lower electronic states. rev-vdW-DF2's also tested for a magnet, and the other methods have spin only where it found one. In a bond or a structure the slab's atoms are marked (s) and the layer's (l), and z is from the slab's highest atom under the layer alone. Atoms count as bonded within 1.22 times the sum of their covalent radii plus 0.1 Å, and hollows of different stacking aren't told apart. Wavenumbers are with the slab held still, so by the reduced mass the stretch of a bond to one of its atoms is too low, by up to about half where that atom is much the lighter. The layer is held still too, so the stretch of a heavy atom's bond to one of its light atoms can be several times too low. The layer's copies are spectators, and whatever the equation names is added to them. Every structure has that same count, which stay whole on the slab but are arranged anew, and its energy is taken against the layer alone, as its own search arranged it, which needn't be the lowest way. What is added can squeeze the spectators into the rest of a small cell, which can cost more than on a wide face at this coverage. Only a metal atom that is added, bare or in a complex, may bond to spectators, and not if one of its ligands is their like. Any other bond to one counts as another species, and so as another step. Whether such a layer would form, or last at a process's temperature, isn't tested here.", "the_layer_alone_in_rev-vdW-DF2": {"copies_by_their_bonds": {"H to 2 Al": 16, "H to 1 Al and 1 Ta": 8, "H to 1 Ta": 4}}, "known_errors": ["Against 9 binding energies of H, O and small molecules on Ru, Rh and Ir, derived from measurements, the mean absolute error was 0.33 eV (29% of the mean size) in rev-vdW-DF2, 0.49 (43%) in r²SCAN+rVV10, 0.33 (29%) in optB88-vdW and 0.29 (25%) in RPBE. In rev-vdW-DF2, all of them were too strong. RPBE's error is mostly that of NH₃ and two alkanes, which it binds too weakly or not at all. In rev-vdW-DF2, 7 differences between them of over 0.2 eV (0.61 on average) were 25% off, and 100% had the right sign. So rev-vdW-DF2 missed our pass mark (0.2 eV and 25%, with differences under 50% off and 85% right in sign). Trends between faces are barely tested. No measured case had a halogen, a precursor or a large ligand, or was on Mo or a compound.", "In all 26 whole reactions that were checked against tabulated enthalpies (of metal halides, carbonyls and RuO₄), all four methods put the way from the gaseous precursor to the film too far uphill, by a mean 1.6 to 1.9 eV a molecule (47% to 57% of the mean size). Their spread doesn't show this error, and how it's shared among the steps is unknown.", "That check is of clean faces. Among spectators only two values were checked, water's binding among O on Ru and CO's barrier to burning among O on Rh (with 0.44 of a layer, against the measured 0.5), and the mean absolute error was 0.18 eV (20% of the mean size) in rev-vdW-DF2, 0.33 (37%) in r²SCAN+rVV10, 0.18 (21%) in optB88-vdW and 0.27 (30%) in RPBE. These are too few for a pass.", "A lower arrangement may exist. A fragment that is no step's reactant has seldom had such a start.", "Of 161 random states and tops on covered faces, a search twice as long from another seed found one lower by over 0.1 eV for 29 (18%), by 1.12 eV at most, and only a higher one for 25. It found one for 1 of the 2 that had none.", "In 14 random cases with no spin in the narrower cells, VASP's r²SCAN+rVV10 gave the saddles' heights over their two ends within 0.008 eV of this program's on average (1.0% of their mean size), and 0.04 eV at worst."], "search": "The learned potential PET-MAD relaxed 56 starts, and then 120 changes to the lowest. The starts brought the free molecule down onto the layer or into a hole in it, or took its poses from the clean face, so a lower form may lie behind a barrier. Some were set aside, as one of the slab's atoms left its site (1 start). Another learned potential relaxed the lowest again. DFT relaxed 5 of the proposed structures.", "reaction": "Ta((CH3)3CN)(N(CH3)2)3(g) → Ta((CH3)3CN)(N(CH3)2)3*", "its_energy_eV": {"covered": {"rev-vdW-DF2": -1.08, "r²SCAN+rVV10": -1.22, "optB88-vdW": -1.35, "RPBE": 1.04, "range": "2.39 eV, 204% of their mean size (0.27 eV without RPBE)", "signs": "differ, but only by RPBE's"}, "clean": {"rev-vdW-DF2": -2.58, "r²SCAN+rVV10": -2.8, "optB88-vdW": -2.7, "RPBE": 0.32}}, "rise_from_the_clean_face_eV": {"rev-vdW-DF2": 1.49, "r²SCAN+rVV10": 1.59, "optB88-vdW": 1.35, "RPBE": 0.72, "range": "0.87 eV, 68% of their mean size (0.24 eV without RPBE)", "signs": "agree"}, "entrance": "PET-MAD pressed the molecule through the layer onto the slab and lifted it off in several ways, and DFT relaxed only the highest point of the lowest one or two, with the height of its centre held and springs that keep its bonds from stretching far, which can raise it. A point whose layer then moved by over 0.8 Å is passed over, so the easiest way in may be lower. It lay 3.5 Å from the slab, and at -0.51 eV against the free molecule in rev-vdW-DF2. So no clear barrier over the gas was seen, but the potential may hide one further in. The layer moved by up to 0.3 Å in that relaxation, so a point further in may lie higher.", "in_rev-vdW-DF2": {"bonded": "N to 1 Al; Ta to a spectator's H", "bonded_on_the_clean_face": "Ta to 4 Al and 1 Ta; N to 1 Al (×3)", "bonds_to_the_slab_Å": {"N29–Al(s)": [2.02]}, "own_bonds_Å": {"C2–C6": 1.54, "C6–C7": 1.54, "C6–C11": 1.54, "Ta1–N15": 1.78, "C6–N15": 1.44, "Ta1–N20": 2.03, "C16–N20": 1.46, "N20–C21": 1.46, "Ta1–N29": 2.33, "C25–N29": 1.49, "N29–C30": 1.49, "Ta1–N38": 1.97, "C34–N38": 1.46, "N38–C39": 1.45}, "bader_charge_e": -0.13, "bader_charges_e": {"Ta1": 2.34, "C2": 0.03, "C6": 0.42, "C7": 0.02, "C11": 0.02, "N15": -1.17, "C16": 0.35, "N20": -1.14, "C21": 0.34, "C25": 0.25, "N29": -1.31, "C30": 0.27, "C34": 0.32, "N38": -1.14, "C39": 0.35}, "work_function_eV": {"the_layer_alone": 3.96, "with_it": 3.44}, "to_the_nearest_spectators_Å": ["Ta1–H(l) 2.01", "H36–H(l) 2.01", "H10–H(l) 2.12"], "structure_Å": "Ta1 0.00 0.00 3.34; C2 -3.21 -0.45 5.70; H3 -4.24 -0.71 6.00; H4 -2.51 -0.95 6.38; H5 -3.08 0.64 5.80; C6 -2.96 -0.89 4.24; C7 -3.98 -0.19 3.32; H8 -5.01 -0.52 3.56; H9 -3.92 0.90 3.43; H10 -3.77 -0.44 2.27; C11 -3.09 -2.41 4.12; H12 -2.37 -2.92 4.77; H13 -4.11 -2.74 4.40; H14 -2.90 -2.73 3.08; N15 -1.63 -0.48 3.85; C16 0.54 -1.30 6.10; H17 1.28 -2.08 6.34; H18 -0.39 -1.79 5.80; H19 0.35 -0.73 7.03; N20 1.03 -0.43 5.04; C21 2.26 0.22 5.47; H22 2.08 0.87 6.34; H23 3.02 -0.53 5.78; H24 2.70 0.83 4.68; C25 0.85 -2.71 2.53; H26 0.87 -2.78 3.64; H27 -0.18 -2.84 2.18; H28 1.46 -3.54 2.14; N29 1.39 -1.39 2.09; C30 2.79 -1.30 2.59; H31 3.23 -0.32 2.33; H32 3.43 -2.08 2.13; H33 2.82 -1.44 3.68; C34 1.26 2.60 3.23; H35 1.60 3.02 4.20; H36 1.25 3.42 2.50; H37 2.03 1.89 2.88; N38 -0.04 1.97 3.33; C39 -1.10 2.93 3.62; H40 -0.91 3.45 4.58; H41 -2.06 2.41 3.68; H42 -1.16 3.69 2.82; Al(s) 1.42 -1.35 0.07; H(l) -0.75 -0.19 1.49; H(l) 0.49 4.45 0.94; H(l) -2.99 -0.46 0.30"}, "notes": ["Ta((CH3)3CN)(N(CH3)2)3* is bound differently on the clean face (Ta to 4 Al and 1 Ta; N to 1 Al (×3)), so the two faces' values are of unlike states."], "run_times": ["a search for a fragment's layers with the learned potential PET-MAD (156 atoms): 4,353 s on 16 vCPUs (AMD EPYC).", "anneals by molecular dynamics, and relaxations with a learned potential, and not DFT (140 atoms): 97 s on one shared H100.", "relaxations with a learned potential, and not DFT, 2 runs (140 to 182 atoms): 2 to 3 s each on one shared H100.", "rev-vdW-DF2 relaxation of a slab in our DFT code, 9 runs (140 to 182 atoms): 116 to 904 s each on 16 vCPUs (AMD EPYC).", "rev-vdW-DF2 single point on a slab in our DFT code, with a search for lower electronic states, 3 runs (140 atoms): 51 to 352 s each on 16 vCPUs (AMD EPYC).", "a search for a fragment's poses with the learned potential PET-MAD (154 atoms): 2,231 s on 16 vCPUs (AMD EPYC).", "a search for a fragment's poses among spectators with the learned potential PET-MAD, 2 runs (182 atoms): 1,083 to 2,854 s each on 16 vCPUs (AMD EPYC, Intel Xeon).", "r²SCAN+rVV10 single point on a slab in our DFT code, with a search for lower electronic states, 3 runs (140 to 182 atoms): 192 to 613 s each on 16 vCPUs (AMD EPYC, Intel Xeon).", "optB88-vdW single point on a slab in our DFT code, with a search for lower electronic states, 3 runs (140 to 182 atoms): 92 to 175 s each on 16 vCPUs (AMD EPYC).", "RPBE single point on a slab in our DFT code, with a search for lower electronic states, 3 runs (140 to 182 atoms): 56 to 386 s each on 16 vCPUs (AMD EPYC, Intel Xeon).", "a run of our DFT code that needed more memory, 2 runs (182 atoms): 184 to 235 s each on 16 vCPUs (AMD EPYC).", "rev-vdW-DF2 single point on a slab in our DFT code, with a search for lower electronic states, 2 runs (182 atoms): 222 to 273 s each on 32 vCPUs (AMD EPYC).", "rev-vdW-DF2 force constants of an adsorbate by finite differences in our DFT code, 7 runs (182 atoms): 1,075 to 1,961 s each on 16 vCPUs (AMD EPYC, Intel Xeon).", "rev-vdW-DF2 relaxation with a molecule's height held in our DFT code, with the learned potential PET-MAD choosing the steps, 2 runs (182 atoms): 346 to 610 s each on 16 vCPUs (AMD EPYC)."]}